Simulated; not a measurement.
{"formula": "AgSn4Te5", "space_group": "I4/mmm", "property": "orbital make-up of the electronic states", "method": {"name": "r²SCAN+rVV10, with Löwdin's projections of the states", "program": "our DFT code", "known_error": "In our tests on 61 crystals, our DFT code and VASP agreed within 0.05 eV on a centre and 1 point on a share nine times in ten, but another choice of orbitals often changes a share by 10 to 60% of itself, and typically moves a centre by 0.1 eV, or by 0.3 for an early metal's d and 0.7 for a metal's p."}, "notes": ["Our DFT code projects the states on free atoms' orbitals, made orthogonal by Löwdin's method, and our own script averages over energy, so counts and shares are approximate.", "A shell's centre is the mean energy of the middle 80% of its filled states, over all its element's atoms, and its marks are the means around their 10% and 90% points. Its count includes its share of the bonds, so a formally empty shell has one too.", "Energies are from the Fermi level, and states are counted down to −12 eV, or −17 for Sn 5s, Sn 5p, Te 5s and Te 5p. A shell may have gaps between its marks, so its centre is a mean and needn't be a level. Weight in a distant band can pull a mark far out, and the centre too.", "Densities of states are of both spins, and are converged to about 5%, except beside narrow peaks and in dips. Those at the Fermi level are averaged over about 0.1 eV, so beside a steep edge they take in its tail.", "The rest of the states lies in shells that aren't named, such as most elements' outer s, or in no orbital, as between the atoms. Most metals' empty p shells aren't projected on, so their neighbours' counts and shares take in part of that weight.", "These states are calculated without spin–orbit coupling, which would split Sn 5p and Te 5p."], "values": {"filled_shells": {"Ag 4d": {"electrons_per_atom": 9.9, "centre_eV": -3.87, "lower_mark_eV": -4.4, "upper_mark_eV": -2.8}, "Sn 5s": {"electrons_per_atom": 1.8, "centre_eV": -6.33, "lower_mark_eV": -9.8, "upper_mark_eV": -1.0}, "Sn 5p": {"electrons_per_atom": 2.0, "centre_eV": null, "lower_mark_eV": null, "upper_mark_eV": -1.1}, "Te 5s": {"electrons_per_atom": 1.8, "centre_eV": -11.34, "lower_mark_eV": -12.3, "upper_mark_eV": -7.2}, "Te 5p": {"electrons_per_atom": 4.3, "centre_eV": -2.85, "lower_mark_eV": -6.2, "upper_mark_eV": -0.7}}, "states_at_the_fermi_level_per_eV_per_atom": 0.42, "mean_states_per_eV_per_atom_in_ranges_from_the_fermi_level": {"−1.5 to 0 eV": 0.52, "−0.3 to 0 eV": 0.45, "0 to 0.3 eV": 0.28, "0 to 1.5 eV": 0.26}, "shares_at_the_fermi_level_percent": {"Te 5p": 58, "Sn 5s": 16, "Sn 5p": 16, "Ag 4d": 6, "Te 5s": 2, "the rest": 3}, "states_at_the_fermi_level_per_eV_per_atom_of_its_element": {"Ag 4d": 0.23, "Sn 5s": 0.17, "Sn 5p": 0.16, "Te 5s": 0.017, "Te 5p": 0.49}}, "structure": {"cell": {"a": 4.39, "c": 31.055}, "sites": [["Ag", "2a", 0, 0, 0], ["Sn", "4e", 0, 0, 0.1976], ["Sn", "4e", 0, 0, 0.4036], ["Te", "2b", 0, 0, 0.5], ["Te", "4e", 0, 0, 0.0972], ["Te", "4e", 0, 0, 0.3003]], "relaxed_in": "r²SCAN+rVV10", "starting_structure": "a calculated one from the Alexandria database"}, "ground_state": {"method": "r²SCAN+rVV10", "program": "our DFT code", "energy_above_hull_meV_per_atom": 31, "magnetic_order": "none"}, "notes_on_the_results": {"notes": ["Part of Sn 5p lies far down, among the s bands, which pull its lower mark down to −11.1 eV, and can pull its centre too, which comes out at −3.99 eV, so neither is given as a value.", "Within 1.5 eV of the Fermi level the density of states, per eV and atom and averaged over about 0.1 eV, is highest (0.74) at +1.40 eV. Within 1.5 eV of the Fermi level it is lowest (0.004) at +0.70 eV."]}, "run_times": {"this_property": ["Our DFT code, r²SCAN+rVV10 single point with density of states (10 atoms, 8×8×8 k-mesh, 15×15×15 k-mesh for the density of states): 39 s on 16 vCPUs (AMD EPYC)."]}}